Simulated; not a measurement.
{"formula": "Sr2InSbP", "space_group": "P2_1/m", "property": "relaxed structure and formation energy", "method": {"name": "r²SCAN+rVV10", "program": "dft"}, "notes": ["The values with spin–orbit coupling rest on a further run, with no atom moved. All the others leave it out.", "The hull is built from a list of measured and predicted phases of these elements, in the same method. Most of those were relaxed by a learned potential and then loosely by DFT, which in a few left the potential's cell as it was.", "The states at the Fermi level are averaged over about 0.1 eV.", "A label such as Sr1 counts that element's sites, in the structure's order.", "Our list of phases has no other structure of this formula, so none was compared."], "structure": {"cell": {"a": 8.001, "b": 4.403, "c": 9.678, "beta": 107.35}, "sites": [["Sr", "2e", 0.1932, 0.25, 0.462], ["Sr", "2e", 0.1947, 0.25, 0.8958], ["In", "2e", 0.4942, 0.25, 0.2982], ["Sb", "2e", 0.7389, 0.25, 0.8195], ["P", "2e", 0.8127, 0.25, 0.3175]], "relaxed_in": "r²SCAN+rVV10", "before_relaxation": {"source": "a calculated one from the Alexandria database", "space_group": "P2_1/m", "cell": {"a": 8.159, "b": 4.434, "c": 9.697, "beta": 107.57}, "sites": [["Sr", "2e", 0.187, 0.25, 0.4598], ["Sr", "2e", 0.1918, 0.25, 0.8958], ["In", "2e", 0.4938, 0.25, 0.3034], ["Sb", "2e", 0.7431, 0.25, 0.8174], ["P", "2e", 0.8091, 0.25, 0.3167]]}}, "values": {"formation_energy_eV_per_atom": -0.933, "energy_above_hull_meV_per_atom": 121, "cohesive_energy_eV_per_atom": 3.51, "band_gap_eV": 0.0, "states_at_fermi_level_per_eV_per_atom": 0.41, "unenhanced_sommerfeld_coefficient_mJ_per_K2_per_mol_of_atoms": 0.97, "density_g_per_cm3": 4.52, "volume_Å3_per_atom": 32.54, "magnetic_order": "none", "formation_energy_with_spin_orbit_eV_per_atom": -0.935, "band_gap_with_spin_orbit_eV": 0.0, "states_at_fermi_level_with_spin_orbit_per_eV_per_atom": 0.41, "dimensions_of_bonding": 3, "is_polar": false, "nearest_neighbours_Å": {"In–P": 2.5, "In–Sb": 2.89, "Sr–P": 2.95}, "neighbours": {"Sr1": "3 P (1 at 2.95 and 2 at 3.08 Å), 3 In (1 at 3.25 and 2 at 3.61 Å) and 2 Sb at 3.67 Å", "Sr2": "2 P at 3.01 Å (94° apart) and 3 Sb (2 at 3.44 and 1 at 3.50 Å)", "In": "1 P at 2.50 Å and 2 Sb at 2.89 Å", "Sb": "2 In at 2.89 Å (99° apart) and 5 Sr (2 at 3.44, 1 at 3.50 and 2 at 3.67 Å)", "P": "1 In at 2.50 Å and 5 Sr (1 at 2.95, 2 at 3.01 and 2 at 3.08 Å) [PInSr₅ octahedron, angles 80 to 98°]"}, "lowest_mixture_of_other_formulas": [{"formula": "Sr11InSb9", "space_group": "Iba2", "share_of_atoms": 0.467, "formation_energy_eV_per_atom": -1.229, "structure_is_from": "the Materials Project"}, {"formula": "SrIn2P2", "space_group": "P6_3/mmc", "share_of_atoms": 0.3, "formation_energy_eV_per_atom": -0.781, "structure_is_from": "the Materials Project"}, {"formula": "Sr3InP3", "space_group": "Pnma", "share_of_atoms": 0.187, "formation_energy_eV_per_atom": -1.168, "structure_is_from": "the Materials Project"}, {"formula": "SrIn2", "space_group": "P6_3/mmc", "share_of_atoms": 0.047, "formation_energy_eV_per_atom": -0.626, "structure_is_from": "the Materials Project"}], "energy_above_that_mixture_meV_per_atom": 121}, "notes_on_the_results": {"notes": ["DFT reaches this structure both by itself and after a learned potential has taken the relaxation's first steps. No distortion of lower symmetry was looked for, except any that an order of spins or orbitals brings, so the crystal may be unstable against one.", "Through its 3 P, Sr1 shares edges with 3 Sr, and corners with 6 Sr (Sr–P–Sr 91 to 178°). Through its 2 P, Sr2 shares an edge with 1 Sr, and corners with 6 Sr (Sr–P–Sr 94 to 178°). That count leaves out In and Sb.", "The formation energy is relative to fcc Sr (ferromagnetic in r²SCAN+rVV10, unlike the real metal; the moments lower that metal by about 8 meV per Sr atom), fcc In, rhombohedral Sb and black P (measured enthalpies usually start from red P or else from white P, which lies higher).", "No moments survive from a start with parallel spins."], "on_the_method": {"known_error": "On compounds with a large volume per atom in our tests, it missed measured formation enthalpies by 0.06 eV per atom and volumes by 1.7% on average. Its competing phases and elements may have used any of our builds. Put on one zero, their energies agreed within 0.13 meV per atom in nine of ten, but about one magnetic run in fifty ended in another state."}}, "run_times": {"relaxation_and_ground_state": ["The learned potential PET-MAD, first guess at the structure, which DFT may not use (10 atoms): 10 s on 4 vCPUs (AMD EPYC).", "r²SCAN+rVV10 single point, 3 runs (10 atoms): from 12 s (100 k-points, light settings) to 24 s (32 k-points, spin-polarised) on 4 vCPUs (AMD EPYC), summing to 59 s.", "r²SCAN+rVV10 single point, 2 runs (10 atoms): 8 s (100 k-points, spin-polarised, light settings) and 12 s (280 k-points) on 16 vCPUs (AMD EPYC).", "r²SCAN+rVV10 relaxation, 2 runs (10 atoms): 11 s (48 k-points, 7 steps) and 19 s (120 k-points, 8 steps) on 16 vCPUs (AMD EPYC).", "r²SCAN+rVV10 single point with band energies (10 atoms, 144 k-points, bands at 213 k-points): 14 s on 16 vCPUs (AMD EPYC).", "r²SCAN+rVV10 single point with density of states (10 atoms, 70 k-points, 560-point k-mesh for the density of states): 12 s on 16 vCPUs (AMD EPYC).", "r²SCAN+rVV10+SOC single point with density of states (10 atoms, 70 k-points, 560-point k-mesh for the density of states): 44 s on 16 vCPUs (AMD EPYC).", "Together these used 37 vCPU-minutes."]}}